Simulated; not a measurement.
{"series": "Mo adatoms on Si(111), with different endings", "what_changes": "the surface's ending", "about": "These values are gathered from the members' own records, and the series may have further members that aren't given here. A pair of members is compared in the methods that have both. The methods disagree on it if two put it in opposite orders, each by more than any stated margin, and it's otherwise too close to tell if one is within that margin. Signs are counted likewise. A percentage is null where the mean size is within the margin. Agreement between methods doesn't show that they're right.", "quantities": [{"quantity": "adsorption energy, in eV", "methods_and_checks": ["Plane-wave PAW in the DFT code. Sites and paths were searched on a learned potential that was corrected to each member's first method, and were converged in every semilocal one, while any hybrid's values are single points. An adsorption energy is from the clean slab and the free atom, and is negative where the atom binds. Against 26 measured adsorption energies of metal atoms, nearly all on metals, r²SCAN+rVV10's median error is 26% (0.53 eV; always guessing the measured median gives 15%), and it binds too strongly in 21. That misses our mark of 10%."], "members": [{"member": "Si(111), with one Cl on each top Si atom", "note": "Its own record lists a doubt, and the adatom is only metastable on the surface. A rearranged structure has an adsorption energy of -3.57 eV in r²SCAN+rVV10.", "r²SCAN+rVV10": -3.173, "rev-vdW-DF2": -3.856, "PBEsol": -4.628, "HSE06+D3(BJ)": -3.206}, {"member": "Si(111), with one F on each top Si atom", "note": "Its own record lists a doubt, and the adatom is only metastable on the surface. A rearranged structure has an adsorption energy of -3.71 eV in r²SCAN+rVV10.", "r²SCAN+rVV10": -1.986, "rev-vdW-DF2": -2.89, "PBEsol": -3.475, "HSE06+D3(BJ)": -1.937}, {"member": "Si(111), with one H on each top Si atom", "note": "Its own record lists a doubt, and the adatom is only metastable on the surface. Its lowest site has opened a bond of the surface's caps.", "r²SCAN+rVV10": -2.416, "rev-vdW-DF2": -3.186, "PBEsol": -4.076, "HSE06+D3(BJ)": -2.421}], "agreement": {"margin": 0.02, "all methods": {"on_each_member's_sign": {"agree": 3, "disagree": 0}, "on_each_pair's_order": {"agree": 3, "disagree": 0}}, "rev-vdW-DF2 against r²SCAN+rVV10": {"on_each_member's_sign": {"agree": 3, "disagree": 0}, "on_each_pair's_order": {"agree": 3, "disagree": 0}, "mean_difference": -0.786, "mean_absolute_difference_as_percent_of_the_mean_size": 31.1, "mean_absolute_difference_in_changes_between_members_as_percent_of_their_mean_size": 18.6}, "PBEsol against r²SCAN+rVV10": {"on_each_member's_sign": {"agree": 3, "disagree": 0}, "on_each_pair's_order": {"agree": 3, "disagree": 0}, "mean_difference": -1.53, "mean_absolute_difference_as_percent_of_the_mean_size": 60.8, "mean_absolute_difference_in_changes_between_members_as_percent_of_their_mean_size": 17.3}, "HSE06+D3(BJ) against r²SCAN+rVV10": {"on_each_member's_sign": {"agree": 3, "disagree": 0}, "on_each_pair's_order": {"agree": 3, "disagree": 0}, "mean_difference": 0.00367, "mean_absolute_difference_as_percent_of_the_mean_size": 1.1, "mean_absolute_difference_in_changes_between_members_as_percent_of_their_mean_size": 6.9}}}]}